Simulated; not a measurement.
{"material": "amorphous Ga₅Se₈₁S₁₄", "family": "selector and phase-change alloys", "design": {"base": "Se", "second": "Ga", "second_percent": 5, "third": "S", "third_percent": 14, "fourth": null, "fourth_percent": 0}, "nominal_atomic_percent": {"Ga": 5.0, "S": 14.0, "Se": 81.0}, "method": "One cell of this glass, which learned potentials quenched from the melt and DFT then relaxed. One cell's values scatter about the glass's. The melts were cooled under a load, which was chosen to bring six trial glasses near their measured densities. So fast a quench leaves more disorder than a real glass has, and the composition may really crystallise or unmix. VASP then calculated the cells in r²SCAN+rVV10 at one k-point, without spin. A cell counts as relaxed if no force is over 0.15 eV/Å. A learned potential proposes how the ions follow a strain or a field, and directions in which it slides are pinned. That can leave one cell's modulus a fifth too high. The moduli are Voigt's averages, an upper bound. Neighbours are counted within 0.4 Å of the sum of their covalent radii but not across four-membered rings, and their means are over the atoms. The mean bond length averages each kind of bond's median. The formation energy is from the elements' crystals and molecules, whose runs had their own cutoff and k-meshes, with no correction. The electrons' responses are plain r²SCAN's. The spectrum is of independent electrons on a finer mesh, with the empty bands raised by HSE06's shift. Tauc's line is fitted where α is 100,000 to 400,000 per cm. The index is at 1550 nm, from that spectrum alone. The index leaves out the defects' absorption, below the Tauc gap or under 0.25 eV in r²SCAN. A nearly gapless cell's index can be a fifth from the others'.", "check_against_measurements": {"summary": "Against measurements on chalcogenide films and glasses, this method's mean error, and its root-mean-square error in a change, were: density 3% low and 4% (32 cases, and 1 with no value); Young's modulus 14% low and 20% (32 cases); index 7% high and 11% (18 cases); dielectric constant κ 4% high and 24% (8 cases, and 2 with no value); Tauc gap 22% low and 29% (27 cases). Over amorphous materials of all sorts, they were 1% high and 2% for 50 bond lengths, and 1% high and 13% for 53 coordination numbers. Between like materials the Tauc gap did no better than predicting no change. There were too few cases to judge dielectric constant κ. No formation energy or thermal conductivity was compared.", "properties": {"density": {"bar": "met", "least_change_taken_as_resolved": "10%"}, "Young's modulus": {"bar": "missed, with an error in a change of 20%, against a bar of 13% and 44% for predicting no change", "least_change_taken_as_resolved": "22%"}, "refractive index": {"bar": "missed, with an error in a change of 11%, against a bar of 3.5% and 22% for predicting no change", "least_change_taken_as_resolved": "13%"}, "mean bond length": {"bar": "missed, with an error in a change of 2.7% among films, against a bar of 2% and 22% for predicting no change", "least_change_taken_as_resolved": "4%"}, "mean coordination number": {"bar": "missed, with an error in a change of 13% (15% among films), against a bar of 10% and 69% for predicting no change", "least_change_taken_as_resolved": "17%"}}, "failed": {"Tauc gap, between like materials": "an error in a change of 29%, against a bar of 9% and 24% for predicting no change"}}, "atoms_in_the_cell": {"Ga": 4, "S": 14, "Se": 79}, "density_g_per_cm3": 3.9, "youngs_modulus_gpa": 9.295, "mean_coordination": 2.124, "mean_bond_length_angstrom": 2.331, "formation_energy_ev_per_atom": 0.033, "refractive_index": 2.539, "tauc_gap_ev": 1.349, "bulk_modulus_gpa": 9.429, "shear_modulus_gpa": 3.479, "electronic_dielectric_constant": 6.368, "hse06_gap_between_levels_at_gamma_ev": 1.898, "failures": [], "structure_from_the_learned_potential": {"cubic_cell_side_angstrom": 14.446, "positions_angstrom": {"Ga": [[1.506, 10.231, 8.592], [12.871, 11.54, 9.259], [11.628, 12.198, 12.538], [0.155, 10.165, 11.599]], "S": [[14.175, 6.859, 12.032], [1.347, 12.192, 7.538], [2.342, 10.586, 10.835], [2.551, 1.113, 8.708], [3.422, 5.212, 6.148], [3.278, 10.577, 0.056], [0.167, 9.638, 13.79], [4.802, 2.626, 11.025], [11.387, 13.159, 4.183], [8.264, 0.298, 3.629], [1.501, 4.246, 1.136], [2.855, 8.731, 7.63], [13.553, 9.569, 5.358], [4.08, 0.545, 0.901]], "Se": [[3.234, 0.012, 4.474], [9.867, 13.583, 2.621], [5.848, 10.905, 9.024], [9.975, 4.737, 6.207], [1.616, 7.713, 1.728], [4.933, 13.494, 5.761], [7.307, 11.093, 4.178], [11.158, 5.873, 4.556], [3.609, 3.006, 5.736], [13.335, 0.877, 9.384], [3.939, 11.684, 1.847], [13.733, 12.437, 11.349], [12.148, 12.184, 0.397], [13.616, 12.664, 7.328], [14.001, 1.432, 0.255], [9.139, 7.67, 1.95], [10.934, 6.348, 13.415], [2.084, 5.488, 2.708], [5.212, 11.226, 5.148], [13.838, 5.815, 10.086], [12.194, 2.694, 1.027], [8.55, 4.327, 0.24], [1.095, 0.356, 10.137], [11.096, 5.629, 8.152], [0.278, 3.754, 10.658], [8.577, 13.468, 13.171], [13.133, 5.547, 13.443], [1.486, 5.135, 7.214], [0.37, 10.621, 3.845], [5.957, 2.869, 5.565], [0.098, 6.476, 5.916], [11.188, 6.948, 1.284], [2.733, 7.39, 9.391], [10.382, 1.386, 0.298], [12.045, 2.307, 5.701], [9.24, 10.074, 1.554], [0.601, 1.843, 3.629], [4.874, 12.987, 9.52], [9.371, 2.727, 13.133], [10.56, 10.713, 9.531], [8.661, 2.452, 3.52], [13.835, 9.28, 9.393], [3.419, 3.055, 9.368], [5.72, 6.13, 11.704], [11.506, 9.571, 4.618], [10.016, 1.808, 8.659], [2.162, 9.169, 3.48], [0.032, 0.092, 2.105], [8.295, 7.544, 9.717], [7.236, 6.446, 4.801], [7.606, 11.571, 7.622], [10.333, 13.973, 11.632], [3.85, 3.194, 12.923], [3.7, 8.767, 11.029], [4.319, 8.677, 0.107], [6.884, 3.541, 7.604], [3.625, 5.523, 12.535], [10.681, 0.671, 6.666], [7.113, 8.211, 6.3], [6.348, 9.276, 13.381], [4.259, 1.48, 2.87], [10.616, 11.58, 5.506], [7.691, 1.602, 8.702], [9.087, 12.585, 9.126], [13.351, 5.059, 4.369], [5.447, 13.261, 0.939], [10.808, 10.049, 11.813], [7.191, 3.188, 1.742], [6.781, 0.254, 12.323], [12.841, 2.434, 11.116], [4.56, 5.253, 2.312], [5.071, 13.153, 11.848], [6.383, 7.344, 8.376], [6.992, 7.024, 13.494], [6.992, 10.512, 1.818], [12.568, 9.862, 0.129], [9.444, 5.483, 9.756], [14.238, 1.327, 5.73], [5.691, 7.106, 3.052]]}}, "structure_relaxed_by_dft": {"cubic_cell_side_angstrom": 14.368, "positions_angstrom": {"Ga": [[1.843, 10.017, 8.184], [13.141, 11.362, 9.019], [11.878, 11.533, 12.507], [0.628, 9.956, 11.168]], "S": [[13.665, 5.816, 12.763], [1.664, 11.957, 7.055], [2.741, 10.548, 10.388], [2.653, 1.219, 8.605], [2.859, 5.253, 6.534], [2.852, 10.608, 0.495], [0.876, 8.809, 13.043], [4.83, 2.65, 11.034], [11.373, 13.303, 4.14], [8.161, 0.284, 3.662], [1.344, 4.504, 1.464], [3.203, 8.383, 7.442], [12.826, 9.366, 5.326], [3.833, 0.561, 0.956]], "Se": [[3.243, 0.207, 4.51], [9.779, 13.593, 2.607], [5.963, 11.283, 9.105], [9.859, 4.737, 6.264], [1.563, 7.842, 2.243], [5.135, 13.839, 5.709], [7.425, 11.344, 4.14], [10.619, 6.084, 4.519], [3.267, 3.155, 5.759], [13.426, 0.696, 8.902], [3.709, 11.715, 2.21], [13.893, 12.134, 11.21], [12.64, 10.91, 0.303], [13.848, 12.439, 7.021], [0.106, 0.406, 14.319], [9.083, 7.899, 1.913], [10.113, 6.437, 12.831], [2.02, 5.576, 3.111], [5.424, 11.533, 5.311], [14.173, 5.763, 10.602], [13.336, 2.515, 0.041], [8.389, 3.972, 0.095], [1.183, 0.188, 9.877], [10.983, 5.646, 8.171], [0.319, 3.506, 10.43], [8.715, 12.853, 13.445], [11.74, 4.746, 12.856], [0.766, 5.035, 7.166], [14.033, 10.522, 3.773], [5.58, 3.454, 5.498], [14.017, 6.547, 5.747], [10.796, 6.965, 0.753], [2.972, 7.202, 9.3], [11.269, 1.957, 0.915], [12.067, 2.561, 5.625], [9.142, 10.267, 1.372], [0.442, 1.464, 3.291], [5.07, 13.349, 9.798], [9.631, 2.19, 13.563], [10.746, 10.662, 9.226], [8.421, 2.465, 3.49], [14.096, 9.096, 9.027], [3.354, 3.124, 9.449], [5.72, 6.26, 11.719], [10.777, 9.843, 4.849], [9.716, 1.926, 8.617], [1.704, 9.475, 3.947], [13.964, 13.904, 2.034], [8.273, 7.721, 9.717], [7.254, 6.744, 4.765], [7.755, 11.989, 7.753], [10.654, 13.58, 12.253], [3.94, 3.248, 12.959], [3.967, 8.688, 10.854], [3.976, 8.74, 0.412], [6.541, 3.75, 7.619], [3.647, 5.569, 12.558], [10.666, 0.929, 6.664], [7.245, 8.525, 6.263], [5.917, 9.458, 13.472], [4.109, 1.66, 2.834], [10.537, 12.035, 5.742], [7.399, 1.671, 8.358], [9.413, 12.662, 9.291], [12.832, 5.411, 4.026], [5.213, 13.21, 1.151], [10.935, 9.616, 11.333], [6.988, 2.922, 1.651], [7.108, 0.103, 12.876], [12.588, 2.309, 10.422], [4.481, 5.48, 2.538], [5.259, 13.207, 12.12], [6.404, 7.705, 8.312], [6.839, 7.326, 13.537], [6.907, 10.624, 1.856], [13.187, 8.735, 13.905], [9.256, 5.577, 9.724], [14.171, 1.388, 5.495], [5.58, 7.391, 3.132]]}}, "run_times": ["melt and quench on a learned NEP in LAMMPS, and an anneal on PET-MAD-S 1.6, 6 runs (97 to 102 atoms): 1,039 to 1,304 s each on 4 vCPUs (AMD EPYC).", "r²SCAN+rVV10 relaxation in VASP, 6 runs (97 to 102 atoms): 1,195 to 3,204 s each on 16 vCPUs (AMD EPYC, Intel Xeon).", "r²SCAN response to a field in VASP (97 atoms): 1,667 s on 16 vCPUs (Intel Xeon).", "r²SCAN+rVV10 force constants in VASP (97 atoms): 820 s on 16 vCPUs (Intel Xeon).", "r²SCAN+rVV10 elastic constants in VASP, 5 runs (97 to 102 atoms): 1,092 to 1,786 s each on 16 vCPUs (AMD EPYC).", "HSE06 levels in VASP, 4 runs (97 to 102 atoms): 158 to 357 s each on 16 vCPUs (AMD EPYC, Intel Xeon).", "r²SCAN optical spectrum in VASP, 4 runs (97 to 102 atoms): 649 to 1,224 s each on 16 vCPUs (AMD EPYC, Intel Xeon).", "r²SCAN response to a field in VASP, with no result, 3 runs: 119 to 162 s each on 16 vCPUs (AMD EPYC).", "r²SCAN+rVV10 elastic constants in VASP, with no result: 556 s on 16 vCPUs (AMD EPYC)."]}